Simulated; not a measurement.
{"formula": "TlNbOCl4", "space_group": "Pbca", "property": "relaxed structure and formation energy", "method": {"name": "r²SCAN+rVV10", "program": "our DFT code"}, "notes": ["A learned potential took the relaxation's first steps, and DFT finished it. No distortion of lower symmetry was looked for, except any that an order of spins or orbitals brings, so the crystal may be unstable against one.", "The values with spin–orbit coupling rest on a further run, with no atom moved. All the others leave it out. In our tests on six compounds, our DFT code and VASP differed by 0.01 eV per atom on average in the coupling's effect on the formation energy.", "The hull is built from a list of measured and predicted phases of these elements, in the same method. Most of those were relaxed by a learned potential and then loosely by DFT, which in a few left the potential's cell as it was.", "In our tests the cohesive energies of 22 transition metals missed by 0.4 eV per atom on average, and a compound carries its elements' errors in proportion.", "Without spin–orbit coupling, which lowers free atoms of Tl, Pb, Bi and Po, the cohesive energy is too high.", "A label such as Cl1 counts that element's sites, in the structure's order.", "The formation energy is relative to hcp Tl, bcc Nb, O₂ molecules and Cl₂ molecules.", "A real form can lie above another if it is made at high pressure or temperature. DFT can also misrank two forms, as r²SCAN puts rutile above anatase, and hcp Co above bcc.", "The gap of a halide in r²SCAN+rVV10 is typically 25 to 35% too narrow, by our tests."], "structure": {"cell": {"a": 7.825, "b": 14.909, "c": 12.409}, "sites": [["Tl", "8c", 0.009, 0.1558, 0.1003], ["Nb", "8c", 0.1847, 0.5897, 0.7568], ["O", "8c", 0.0909, 0.0901, 0.7653], ["Cl", "8c", 0.1289, 0.6446, 0.9339], ["Cl", "8c", 0.1386, 0.0608, 0.3173], ["Cl", "8c", 0.1526, 0.7401, 0.6872], ["Cl", "8c", 0.1848, 0.5352, 0.5749]], "relaxed_in": "r²SCAN+rVV10", "before_relaxation": {"source": "a calculated one from the Materials Project", "space_group": "Pbca", "cell": {"a": 8.085, "b": 15.33, "c": 13.059}, "sites": [["Tl", "8c", 0.0109, 0.1551, 0.1046], ["Nb", "8c", 0.191, 0.5917, 0.7538], ["O", "8c", 0.0885, 0.0919, 0.7572], ["Cl", "8c", 0.1448, 0.6467, 0.9241], ["Cl", "8c", 0.1494, 0.0556, 0.3132], ["Cl", "8c", 0.1546, 0.7387, 0.6873], ["Cl", "8c", 0.1714, 0.5385, 0.5796]]}}, "values": {"formation_energy_eV_per_atom": -1.792, "energy_above_hull_meV_per_atom": 6, "cohesive_energy_eV_per_atom": 4.25, "band_gap_eV": 2.28, "gap_is_direct": true, "least_direct_gap_eV": 2.28, "density_g_per_cm3": 4.18, "volume_Å3_per_atom": 25.85, "magnetic_order": "none", "formation_energy_with_spin_orbit_eV_per_atom": -1.765, "band_gap_with_spin_orbit_eV": 2.26, "least_direct_gap_with_spin_orbit_eV": 2.26, "dimensions_of_bonding": 3, "is_polar": false, "nearest_neighbours_Å": {"Nb–O": 1.76, "Nb–Cl": 2.38, "Tl–Cl": 3.18}, "neighbours": {"Tl": "8 Cl at 3.18 to 3.51 Å [1 more Cl at 3.99 Å]", "Nb": "2 O at 1.76 and 2.17 Å and 4 Cl at 2.38 to 2.42 Å [NbO₂Cl₄ octahedron, uneven bonds, angles 81 to 98°]", "O": "2 Nb at 1.76 and 2.17 Å (169° apart)", "Cl1, Cl2, Cl3 and Cl4": "1 Nb at 2.38 to 2.42 Å and 2 Tl at 3.18 to 3.51 Å"}, "shortest_distances_of_other_pairs_Å": {"Nb–Nb": 3.92}, "lowest_mixture_of_other_formulas": [{"formula": "Tl2Nb3O5Cl7", "space_group": "C2/c", "share_of_atoms": 0.486, "formation_energy_eV_per_atom": -2.098, "structure_is_by_analogy": true}, {"formula": "TlNbCl6", "space_group": "C2/c", "share_of_atoms": 0.457, "formation_energy_eV_per_atom": -1.532, "structure_is_from": "the Materials Project"}, {"formula": "TlCl", "space_group": "Pm-3m", "share_of_atoms": 0.057, "formation_energy_eV_per_atom": -1.214, "structure_is_from": "the Materials Project"}], "energy_above_that_mixture_meV_per_atom": -3}, "notes_on_the_results": {"notes": ["Through its 8 Cl, Tl shares edges with 3 Tl and 2 Nb, and corners with 2 Tl and 4 Nb. Through its 2 O and 4 Cl, Nb shares edges with 2 Tl, and corners with 4 Tl and 2 Nb (Nb–O–Nb 169°).", "The crystal lies 6 meV per atom above another structure of this formula, one from our own calculations in space group C2. That structure has a formation energy of −1.797 eV per atom and 23.8 Å³ per atom, and is listed with 7 atoms in its primitive cell. On its own mesh of k-points, that structure's gap is 2.1 eV in r²SCAN+rVV10.", "The relaxed crystal is itself among the listed phases, one from the Materials Project, and the Materials Project or the COD lists a sample in its space group.", "No moments survive from a start with parallel spins.", "The band gap is direct, at Γ."], "on_the_method": {"known_error": "On compounds with a large volume per atom in our tests, it missed measured formation enthalpies by 0.06 eV per atom and volumes by 1.7% on average. Its competing phases and elements may have used any of our builds. Put on one zero, their energies agreed within 0.13 meV per atom in nine of ten, but about one magnetic run in fifty ended in another state."}}, "run_times": {"relaxation_and_ground_state": ["The learned potential PET-MAD, first guess at the structure, which DFT may not use (56 atoms): 14 s on 4 vCPUs (Intel Xeon).", "Our DFT code, r²SCAN+rVV10 single point (56 atoms, 12 k-points, spin-polarised): 38 s on 16 vCPUs (Intel Xeon).", "Our DFT code, r²SCAN+rVV10 single point (56 atoms, 4 k-points): 26 s on 4 vCPUs (Intel Xeon).", "Our DFT code, r²SCAN+rVV10 relaxation, 2 runs (56 atoms): 26 s (45 k-points, 2 steps) and 37 s (12 k-points, 8 steps) on 16 vCPUs (AMD EPYC).", "Our DFT code, r²SCAN+rVV10 single point with band energies, 2 runs (56 atoms, 12 k-points): 29 s (bands at 5 k-points) and 61 s (bands at 52 k-points) on 16 vCPUs.", "Our DFT code, r²SCAN+rVV10+SOC single point with band energies (56 atoms, 4 k-points, bands at 11 k-points): 49 s on 16 vCPUs (AMD EPYC).", "Together these used 67 vCPU-minutes."]}}